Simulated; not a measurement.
{"formula": "RuRh2Pt", "space_group": "P4/mmm", "property": "electric field gradients and quadrupole couplings", "method": {"name": "r²SCAN", "program": "dft", "known_error": "These runs use's own PAW data, which differ from the ground state's."}, "notes": ["The gradients are for atoms at rest. Vzz is the tensor's principal value of largest size. A coupling is the size of eQVzz/h, for the isotope's tabulated quadrupole moment Q (Stone, IAEA, INDC(NDS)-0833, 2021).", "Spin–orbit coupling is left out, which can move the gradients at and beside Pt. In our tests it moved some heavy elements' by next to nothing, and Bi's in Bi₂Se₃ by over half.", "We haven't compared a gradient at Pt with measurement, so the known error doesn't cover it."], "caution": "Some of these results are doubtful; see the notes after them.", "structure": {"cell": {"a": 2.698, "c": 7.717}, "sites": [["Ru", "1a", 0, 0, 0], ["Rh", "2h", 0.5, 0.5, 0.2382], ["Pt", "1b", 0, 0, 0.5]], "relaxed_in": "r²SCAN", "starting_structure": "a calculated one from the Alexandria database"}, "values": {"sites": {"Ru": {"Vzz_1e21_V_per_m2": -1.75, "asymmetry": 0.0, "isotope": "101Ru", "quadrupole_coupling_size_MHz": 19.4, "highest_NQR_line_MHz": 5.83}, "Rh": {"Vzz_1e21_V_per_m2": 0.3, "asymmetry": 0.0}, "Pt": {"Vzz_1e21_V_per_m2": 5.42, "asymmetry": 0.0, "Vzz_axis": "along c"}}}, "ground_state": {"method": "r²SCAN", "program": "dft", "energy_above_hull_meV_per_atom": 0, "magnetic_order": "none"}, "notes_on_the_results": {"notes": ["By Löwdin's projections in the DFT code, Pt's d orbitals hold 8.91 electrons, and dxy + dx²−y² − (dxz + dyz)/2 − dz² is −0.03, with z along the axis of Vzz. These counts move charge from anions to cations, so they compare only between sites with like neighbours, and to about 0.03 electron. A positive imbalance makes Vzz more positive, but uneven p orbitals, which aren't counted, often outweigh it.", "The gradient at Pt is what is left of large parts that cancel.", "At Ru and Rh, a coarser mesh of k-points may change the gradient by up to a quarter, or by 0.04 × 10²¹ V/m² where it is small."]}, "run_times": {"this_property": ["r²SCAN single point with electric field gradients (4 atoms, 17,640 k-points): 1.7 min on 4 vCPUs (Intel Xeon).", "r²SCAN single point with electric field gradients on a coarser k-mesh as a check (4 atoms, 6,776 k-points): 59 s on 4 vCPUs (Intel Xeon).", "r²SCAN single point (4 atoms, 3,468 k-points): 17 s on 4 vCPUs (AMD EPYC).", "Together these used 12 vCPU-minutes."]}}